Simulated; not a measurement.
{"formula": "FrBr2", "space_group": "I4/mmm", "property": "spin–orbit splittings at the band edges", "method": {"name": "r²SCAN with spin–orbit coupling", "program": "dft", "known_error": "In our tests on 11 semiconductors with no atom heavier than tellurium, r²SCAN's split-off energies were typically 5% under the measured ones (in Carrier and Wei, arXiv:cond-mat/0403409), while its gaps are usually too narrow, and its spin splittings have had only one test against measurement (Sakano et al., arXiv:1205.3005)."}, "notes": ["The bands, and so the gap, were made self-consistent with spin–orbit coupling, with no atom moved.", "The crystal has an inversion, which with time reversal keeps every level twofold, so no band's spins are split.", "Coordinates of k are in the reciprocal axes of the conventional cell.", "The remaining notes are on the crystal's structure and ground state.", "Nearly all the compounds of Fr from which the hull is built are copies of like elements' compounds, so a missing competing phase is likelier than usual.", "The gap of a halide in r²SCAN+rVV10 is typically 25 to 35% too narrow, by our tests."], "structure": {"cell": {"a": 4.938, "c": 21.842}, "sites": [["Fr", "4e", 0, 0, 0.1422], ["Br", "4e", 0, 0, 0.3089], ["Br", "4e", 0, 0, 0.4427]], "relaxed_in": "r²SCAN+rVV10", "starting_structure": "a guess, made by putting other elements into another crystal's structure, with its cell estimated from like compounds, by learned potentials and a fit to DFT's volumes"}, "values": {"r²SCAN_gap_without_the_coupling_eV": 2.13, "r²SCAN_gap_with_the_coupling_eV": 2.05, "valence_top_at": "near k = (0.08, 0.08, 1)", "conduction_bottom_at": "zone-boundary point k = (0, 0, 1)", "valence_spin_splitting_meV": 0, "valence_spin_splitting_coefficient_α_eV_Å": 0, "conduction_spin_splitting_meV": 0, "conduction_spin_splitting_coefficient_α_eV_Å": 0}, "ground_state": {"method": "r²SCAN+rVV10", "program": "dft", "energy_above_hull_meV_per_atom": 30, "magnetic_order": "none"}, "notes_on_the_results": {"notes": ["Without the coupling, neither edge is a threefold level that lies clear of the other bands, so no split-off energy is given.", "The remaining notes are on the crystal's structure and ground state.", "The crystal's relaxation began in space group P-1 with 6 atoms in the primitive cell, and ended within 0.03 Å of the higher symmetry of space group I4/mmm."]}, "run_times": {"this_property": ["r²SCAN single point, 2 runs (6 atoms): 6 s (50 k-points) and 23 s (168 k-points) on 4 vCPUs (AMD EPYC).", "r²SCAN single point with band energies (6 atoms, 50 k-points, bands at 155 k-points): 11 s on 16 vCPUs (AMD EPYC).", "r²SCAN single point with band energies, 3 runs (6 atoms, 50 k-points): from 11 s (bands at 15 k-points) to 17 s (bands at 54 k-points) on 4 vCPUs (AMD EPYC), summing to 43 s.", "r²SCAN+SOC single point with band energies (6 atoms, 50 k-points, with a search for the band edges over many further k-points): 1.7 min on 16 vCPUs (AMD EPYC).", "Together these used 35 vCPU-minutes."]}}